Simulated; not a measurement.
{"formula": "ZnBeGe2N4", "space_group": "I-4", "property": "point defect", "of": {"defect": "Be on Ge's site", "site": ["Ge", "2b", 0, 0, 0.5]}, "method": {"name": "HSE06 supercell at one k-point, with the atoms held where r²SCAN left them after a search in PBEsol, and corrected for its size", "program": "VASP 6.6.1, with our DFT code for the band gap and the permittivities, and pydefect 0.10.1 for the correction"}, "notes": ["Each charge's spin was chosen at a k-point that splits degenerate levels, and in PBEsol unless another came close there, so a higher one may be the true one. Only the nearest neighbours are listed, so longer bonds may be left out.", "The remaining notes are on the crystal's structure and ground state.", "The gap in r²SCAN is typically 20 to 30% too narrow, by our tests."], "caution": "Some of these results are doubtful; see the notes after them.", "values": {"host_band_gap_eV": 3.83, "stable_charges": [1, 0, -1, -2], "transition_levels": [{"charges": "+1/0", "above_valence_band_eV": 0.6, "below_conduction_band_eV": 3.23}, {"charges": "0/-1", "above_valence_band_eV": 0.81, "below_conduction_band_eV": 3.02}, {"charges": "-1/-2", "above_valence_band_eV": 1.48, "below_conduction_band_eV": 2.35}]}, "structure": {"cell": {"a": 4.352, "c": 8.648}, "sites": [["Zn", "2a", 0, 0, 0], ["Be", "2c", 0, 0.5, 0.25], ["Ge", "2b", 0, 0, 0.5], ["Ge", "2d", 0, 0.5, 0.75], ["N", "8g", 0.2286, 0.2429, 0.3658]], "relaxed_in": "r²SCAN", "starting_structure": "a calculated one from the Open Quantum Materials Database"}, "ground_state": {"method": "r²SCAN", "program": "our DFT code", "energy_above_hull_meV_per_atom": 38, "magnetic_order": "none"}, "notes_on_the_results": {"notes": ["Charges from +2 to −2 were calculated, in a supercell of 80 atoms whose images lie 9.7 Å apart. There, at one mean-value k-point, away from Γ, VASP relaxed 17 defect structures with PBEsol, and then, with r²SCAN, the best at each charge that the defect held. A relaxation stops, often at its first step in the second functional, once it is predicted to gain under 4 meV more in the first or 8 meV in the second, and that gain is counted. One that runs out of steps may have up to 50 meV left. The size correction (after Kumagai and Oba) uses a static permittivity of 9.7 to 9.8 by axis. Of two sites it is on the one that is lowest at a charge of −2, by 0.04 eV in PBEsol. Its other charges were started only there, and on another site its levels may differ.", "VASP then ran HSE06 on five of the defect's structures and on the perfect cell, with the atoms held. Those are the states that were stable in r²SCAN or might become so, and the hybrid hasn't tested any other charge. The valence-band top is the perfect cell's highest level, moved by r²SCAN's step from its k-point to the true top, and the gap of 3.8 eV is HSE06's by our DFT code.", "As the Fermi level rises through the gap, the defect's charge goes from +1 to 0, then −1, then −2. (+1/0) lies 0.60 eV above the valence-band top and 3.23 eV below the conduction-band bottom. (0/−1) lies 0.81 eV above the valence-band top and 3.02 eV below the conduction-band bottom. (−1/−2) lies 1.48 eV above the valence-band top and 2.35 eV below the conduction-band bottom.", "Counting from the valence-band top, the study from r²SCAN's energies, in the same gap, has (+1/0) at 0.28 eV; (0/−1) at 1.07 eV; (−1/−2) at 1.64 eV. Not all of that study's levels are settled.", "At a charge of −2, it has 4 N at 1.78 Å, where Ge had 4 N at 1.86 Å. At a charge of −1, with one unpaired electron and 68% of the atoms' spin on two N, it has 4 N at 1.72 to 1.87 Å, where Ge had 4 N at 1.86 Å. At a charge of 0, with two unpaired electrons and 65% of the atoms' spin on four N, it has 4 N at 1.75 to 1.79 Å, where Ge had 4 N at 1.86 Å. At a charge of +1, with one unpaired electron and 57% of the atoms' spin on two N, it has 4 N at 1.68 to 1.73 Å, where Ge had 4 N at 1.86 Å, and two N have formed a bond of 1.62 Å.", "The charge 0 is stable by only 0.11 eV, which is within this method's error, so it may not be stable at all. HSE06 often makes so wide a gap too narrow, by a few tenths of an eV or, in the widest, by over 2 eV, so levels may lie further from one edge or both than is given, and one just inside the true gap may be missed."], "on_the_method": {"known_error": "This sort of defect wasn't checked systematically, but donors' levels deeper than 0.1 eV were 0.3 eV from measured ones on average, and anion vacancies' 0.5 eV."}}, "run_times": {"this_property": ["Our DFT code, r²SCAN single point (8 atoms, 128 k-points): 4 s on 4 vCPUs (AMD EPYC 9R45).", "Our DFT code, HSE06 single point (8 atoms, 128 k-points): 15 s on 16 vCPUs (AMD EPYC).", "Our DFT code, r²SCAN single point with band energies (8 atoms, 245 k-points, bands at 4 k-points): 8 s on 4 vCPUs (AMD EPYC).", "Our DFT code, r²SCAN DFPT Γ-point phonons, permittivity and Born charges with their ground state (8 atoms, 6×6×6 k-mesh, further k-points of its own for the field's response): 18 s on 16 vCPUs (AMD EPYC).", "pydefect, finite-size charge corrections, 23 runs: 2 to 4 s each on 4 vCPUs (AMD EPYC), summing to 50 s.", "Its runs, timed or not, include those on the perfect crystal, and the semilocal search for the defect's structures."]}}